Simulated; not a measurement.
{"formula": "Y2Hf2O7", "space_group": "Fd-3m", "property": "relaxed structure and formation energy", "method": {"name": "r²SCAN", "program": "dft", "known_error": "On oxides and halides in our tests, it missed measured formation enthalpies by 0.07 eV per atom and volumes by 1% on average. Its competing phases and elements may have used any of our builds. Put on one zero, their energies agreed within 0.13 meV per atom in nine of ten, but about one magnetic run in fifty ended in another state."}, "notes": ["A learned potential took the relaxation's first steps, and DFT finished it. No distortion of lower symmetry was looked for, except any that an order of spins or orbitals brings, so the crystal may be unstable against one.", "The values with spin–orbit coupling rest on a further run, with no atom moved. All the others leave it out.", "The hull is built from a list of measured and predicted phases of these elements, in the same method. Most of those were relaxed by a learned potential and then loosely by DFT, which in a few left the potential's cell as it was.", "In our tests the cohesive energies of 22 transition metals missed by 0.4 eV per atom on average, and a compound carries its elements' errors in proportion.", "A label such as O1 counts that element's sites, in the structure's order.", "The formation energy is relative to hcp Y (ferromagnetic in r²SCAN, unlike the real metal; the moments lower that metal by about 40 meV per Y atom), hcp Hf and O₂ molecules.", "The relaxed crystal is itself among the listed phases, one from the Materials Project.", "The gap in r²SCAN is typically 20 to 30% too narrow, by our tests."], "structure": {"origin_choice": 2, "cell": {"a": 10.457}, "sites": [["Y", "16c", 0, 0, 0], ["Hf", "16d", 0.5, 0.5, 0.5], ["O", "8a", 0.125, 0.125, 0.125], ["O", "48f", 0.4117, 0.125, 0.125]], "relaxed_in": "r²SCAN", "before_relaxation": {"source": "a calculated one from the Materials Project", "space_group": "Fd-3m", "origin_choice": 2, "cell": {"a": 10.429}, "sites": [["Y", "16c", 0, 0, 0], ["Hf", "16d", 0.5, 0.5, 0.5], ["O", "8a", 0.125, 0.125, 0.125], ["O", "48f", 0.4124, 0.125, 0.125]]}}, "values": {"formation_energy_eV_per_atom": -3.834, "energy_above_hull_meV_per_atom": 34, "cohesive_energy_eV_per_atom": 7.55, "band_gap_eV": 3.76, "gap_is_direct": true, "least_direct_gap_eV": 3.76, "density_g_per_cm3": 7.51, "volume_Å3_per_atom": 13.0, "magnetic_order": "none", "formation_energy_with_spin_orbit_eV_per_atom": -3.833, "band_gap_with_spin_orbit_eV": 3.69, "least_direct_gap_with_spin_orbit_eV": 3.69, "dimensions_of_bonding": 3, "is_polar": false, "nearest_neighbours_Å": {"Hf–O": 2.07, "Y–O": 2.26}, "neighbours": {"Y": "8 O (2 at 2.26 and 6 at 2.51 Å) [distorted YO₈ cube]", "Hf": "6 O at 2.07 Å [HfO₆ octahedron, angles 80 to 100°]", "O1": "4 Y at 2.26 Å", "O2": "2 Hf at 2.07 Å (127° apart) and 2 Y at 2.51 Å"}, "shortest_distances_of_other_pairs_Å": {"Y–Y": 3.7, "Y–Hf": 3.7, "Hf–Hf": 3.7}, "lowest_mixture_of_other_formulas": [{"formula": "Y4Hf3O12", "space_group": "P-1", "share_of_atoms": 0.691, "formation_energy_eV_per_atom": -3.875, "structure_is_from": "our own calculations"}, {"formula": "Y2Hf4O11", "space_group": "Cm", "share_of_atoms": 0.309, "formation_energy_eV_per_atom": -3.852, "structure_is_from": "our own calculations"}], "energy_above_that_mixture_meV_per_atom": 34}, "notes_on_the_results": {"notes": ["Through its 8 O, Y shares edges with 6 Y and 6 Hf. Through its 6 O, Hf shares edges with 6 Y, and corners with 6 Hf (Hf–O–Hf 127°).", "Learned potentials relaxed some other structures of this formula and put them higher, and DFT didn't calculate them. The nearest are in space groups C2/m and P4_12_12, and are estimated to lie about 100 and 115 meV per atom higher.", "No moments survive from a start with parallel spins.", "The band gap is direct, at Γ."]}, "run_times": {"relaxation_and_ground_state": ["The learned potential PET-MAD, first guess at the structure, which DFT may not use (22 atoms): 10 s on 4 vCPUs (Intel Xeon).", "r²SCAN single point, 3 runs (22 atoms): from 11 s (3×3×3 k-mesh) to 21 s (5×5×5 k-mesh) on 4 vCPUs (Intel Xeon), summing to 52 s.", "r²SCAN relaxation (22 atoms, 3×3×3 k-mesh, 4 steps): 10 s on 4 vCPUs (Intel Xeon).", "r²SCAN single point with band energies, 2 runs (22 atoms, 3×3×3 k-mesh): 12 s (bands at 20 k-points) and 15 s (bands at 2 k-points) on 4 vCPUs (Intel Xeon).", "r²SCAN+SOC single point with band energies (22 atoms, 3×3×3 k-mesh, bands at 6 k-points): 8 s on 16 vCPUs (Intel Xeon).", "Together these used 8.7 vCPU-minutes."]}}